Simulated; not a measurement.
{"material": "amorphous Si₉₂B₈ oxynitride with 91% N", "nominal_atomic_percent": {"B": 3.41, "N": 52.23, "O": 5.17, "Si": 39.2}, "how_its_cells_were_made": "The learned potential PET-MAD-S 1.6 cooled 6 melts of about 102 atoms (starting temperature 4100 to 4300 K) at 110 to 120 K/ps, with its pressure corrected to DFT's, to 45% of their starting temperature, and then to 300 K in a few ps. VASP, in r²SCAN+rVV10 without spin, then relaxed each glass's atoms and volume at 0 K. Springs kept the hot anions from pairing. So fast a quench leaves more disorder than a real glass has, and the composition may really crystallise or unmix.", "caution": "Some of these results are doubtful; see the notes after them.", "cells": 6, "density": {"method": "The volume that VASP's r²SCAN+rVV10 gave after the learned potential's quench.", "known_error": "It was 4% from the measured density (root mean square) in 45 oxide glasses and dense films.", "g_per_cm3": 2.94}, "thermal_conductivity": {"method": "Calculated by the harmonic theory of Allen and Feldman, in r²SCAN+rVV10 without spin, by our plane-wave PAW DFT code. That relaxed each cell's atoms again at its volume, to 0.003 eV/Å, and found its force constants by perturbation theory, at 500 eV and Γ. They were interpolated to 4×4×4 wavevectors, with the long-ranged forces of the Born charges. Those forces are left out in cell 4, where the filled and empty levels at that k-point, which may be a defect's, lie within 0.5 eV, and the levels there are smeared by 0.05 eV. A mode's diffusivity sums its couplings to the others by the heat flux, and we gave that sum's delta function a Gaussian's standard deviation of 1.8 to 1.9 meV, which is four spacings of the lower half of the modes. The modes have Bose–Einstein statistics, and the structure is frozen at every temperature. Anharmonicity, the long free paths of sound waves, any electrons' heat and a film's interfaces are left out.", "known_error": "It usually reads low, and it failed its check on films. For about 55 bulk oxide glasses at room temperature, it gave a median 0.8 of the measured value, and 0.65 to 1.1 for eight in ten. About a quarter of those were measured as diffusivities, which we multiplied by our own heat capacities. For 19 oxide and nitride films the median was 0.8 too, but that range was 0.5 to 1.6, and it predicted the changes between one laboratory's films no better than assuming none. In–Zn and In–Ga–Zn oxides read 0.45 to 0.75, and no oxide of Hf or Zr could be checked. Other temperatures are nearly unchecked, and the cold values can be much lower still, as Si₃N₄'s was at 100 K.", "numerical_tests": "In tests on three to fourteen oxide cells each, other k-points, a higher cutoff or HSE06 moved the value at 300 K by under 2%. Twice the atoms moved Al₂O₃'s by 2%, and SiO₂'s by −1 ± 8%. VASP's force constants, with our own sum, agreed within 3% in two cells.", "cautions": ["Some of these results are doubtful; see the notes after them."], "at_300_k_w_per_m_k": 1.36, "its_standard_error_over_the_cells": 0.02, "by_cell_at_300_k_w_per_m_k": {"1": 1.35, "2": 1.36, "3": 1.34, "4": 1.29, "5": 1.36, "6": 1.48}, "thermal_diffusivity_at_300_k_mm2_per_s": 0.668, "by_temperature_w_per_m_k": {"100 K": 0.481, "150 K": 0.794, "200 K": 1.04, "250 K": 1.22, "300 K": 1.36, "400 K": 1.55, "500 K": 1.67, "600 K": 1.74}, "notes_on_the_results": {"cautions": ["In every cell, halving or doubling the Gaussian changes the value at 100 K by 14 to 20%."]}}, "minimum_thermal_conductivity": {"method": "Cahill and Pohl's formula, for comparison, with the speeds of sound from Voigt's averages of VASP's r²SCAN+rVV10 elastic constants. For those a learned potential proposed how the ions follow a strain.", "known_error": "For about 75 oxides and nitrides, the value at 300 K was a median 1.0 times the measured one, and 0.7 to 1.6 for eight in ten. Such cells' Young's moduli average about a fifth under the measured ones, so the speeds are probably a tenth low.", "longitudinal_and_transverse_speeds_km_per_s": [9.72, 5.61], "at_300_k_w_per_m_k": 1.6, "at_high_temperature_w_per_m_k": 2.4}, "thermodynamics": {"method": "Our harmonic sums over the same r²SCAN+rVV10 modes of our DFT code, at constant volume.", "known_error": "They weren't checked against measurements. They leave out anharmonicity, expansion, the glass transition and the configurational entropy.", "heat_capacity_j_per_g_k": {"100 K": 0.162, "150 K": 0.313, "200 K": 0.457, "250 K": 0.585, "300 K": 0.695, "400 K": 0.861, "500 K": 0.973, "600 K": 1.05}, "vibrational_entropy_at_300_k_j_per_k_and_mole_of_atoms": 9.92, "zero_point_energy_mev_per_atom": 113.0}, "vibrations": {"method": "Our sums over the same harmonic r²SCAN+rVV10 modes and Allen–Feldman diffusivities of our DFT code, with the cells pooled. A participation ratio is 1 where all atoms share a mode's energy equally.", "known_error": "They weren't checked against measurements. In four cells of various glasses, VASP's wavenumbers agreed within about 5 cm⁻¹ (root mean square). So small a cell describes the lowest band poorly, and overstates a localised mode's participation ratio.", "columns": ["per cent of the modes", "their mean diffusivity in mm²/s", "per cent of the conductivity at 300 K", "their mean participation ratio at Γ", "per cent of the infrared intensity at Γ, by the Born charges of cells 1, 2, 3, 5 and 6"], "by_wavenumber_per_cm": {"0 to 100": [0.8, 3.185, 6.9, 0.08, 0.0], "100 to 200": [6.7, 1.039, 18.4, 0.44, 0.4], "200 to 300": [10.9, 0.837, 22.3, 0.5, 1.0], "300 to 400": [13.1, 0.742, 21.3, 0.49, 2.3], "400 to 500": [12.2, 0.591, 13.7, 0.47, 5.9], "500 to 600": [8.4, 0.519, 6.9, 0.46, 5.8], "600 to 700": [9.1, 0.398, 4.8, 0.38, 7.1], "700 to 800": [8.7, 0.236, 2.1, 0.31, 14.5], "800 to 900": [8.9, 0.209, 1.5, 0.24, 22.1], "900 to 1000": [8.6, 0.207, 1.1, 0.21, 19.3], "1000 to 1100": [6.5, 0.23, 0.7, 0.19, 12.2], "1100 to 1200": [3.7, 0.203, 0.3, 0.1, 4.7], "1200 to 1300": [1.6, 0.092, 0.0, 0.04, 2.6], "1300 to 1400": [0.5, 0.085, 0.0, 0.03, 1.3], "1400 to 1500": [0.2, 0.032, 0.0, 0.02, 0.8], "1500 to 1600": [0.1, 0.0, 0.0, 0.02, 0.0], "1900 to 2000": [0.1, 0.0, 0.0, 0.02, 0.0]}}, "dielectric_response": {"method": "Perturbation theory in r²SCAN+rVV10 by our DFT code, on a shifted 2×2×2 mesh, with the ions' part from the harmonic modes at Γ. One soft mode can dominate that part in a cell, so these are medians over cells 1, 2, 3, 5 and 6.", "known_error": "These weren't themselves checked against measurements. In 356 oxide cells both constants were a median 2% above those of a method in VASP, whose static constant erred by about 25% against measured oxides. That one was 1.6 to 1.8 times too high for five of nine films with much La or Zr, and only 0.4 to 0.6 of the four highest measured constants, those of Nb₂O₅, SrTa₂O₆, LaLuO₃ and a bismuth borate.", "electronic_dielectric_constant": 3.95, "static_dielectric_constant": 7.81, "mean_born_charges_e": {"B": 2.08, "N": -2.4, "O": -2.03, "Si": 3.29}}, "notes_on_the_results": {"caution": ["In these cells, as last relaxed in r²SCAN+rVV10 by our DFT code, boron has only two neighbours within 2 Å at 1 of 21 sites. The learned potential's fast quench often leaves such atoms, which a real glass needn't have. In r²SCAN+rVV10, cells with them typically have a harmonic mode at 1,800 to 2,100 cm⁻¹, which cells without them lack."]}, "run_times": ["r²SCAN+rVV10 relaxation, perturbation theory with a field and Allen–Feldman sums in our DFT code, 5 runs (99 to 103 atoms): 315 to 383 s each on 16 vCPUs (AMD EPYC).", "r²SCAN+rVV10 relaxation, perturbation theory and Allen–Feldman sums in our DFT code (103 atoms): 256 s on 16 vCPUs (AMD EPYC)."]}